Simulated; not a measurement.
{"material": "amorphous Ti₁O₁.₇₁N₀.₁₉ on 4H-SiC", "family": "amorphous insulators on GaN and silicon carbide", "design": {"channel": "4H-SiC", "host": "Ti", "guest": null, "share": 0.3, "nitrogen": 0.1}, "what": "one periodic stack of amorphous Ti₁O₁.₇₁N₀.₁₉ and 4H-SiC(0001), with two interfaces", "formula": "Ti34C120H24N8O68Si120", "method": "Quenched from the melt with the learned potential PET-MAD, and partly relaxed in r²SCAN with the channel's inner planes held. The barriers use this stack's line-up, HSE06 edges for the channel, and dielectric-dependent PBE0 edges for the vibrating glass. The channel is two mirrored halves, whose backs are capped with hydrogen and face each other across a gap.", "check_against_measurements": {"summary": "Barriers for holes were compared with 18 photoemission values from three groups, mostly of simple oxides on GaN. A change of insulator within one group's values was 0.63 eV off, against 1.03 eV for predicting no change, but among the metal oxides alone it was hardly better than predicting no change. Barriers for electrons failed the same check (1.6 eV off, no better than no change), and oxynitrides, the interface's own dipole and the other properties are unchecked.", "properties": {"barrier for holes": {"bar": "missed, with an error in a change of 0.63 eV, where 0.5 was allowed and predicting no change gives 1.03", "least_change_taken_as_resolved": "0.65 eV"}}, "failed": {"barrier for electrons": "an error in a change of 1.63 eV, against a bar of 0.50 and 1.60 for predicting no change"}}, "known_limit": "Against 12 measured cases on GaN and SiC, ten of this method's conduction edges were within about 0.8 eV, as often high as low. MgO's was about 3 eV too low, and that of an oxide of Al and Ti 1.5 eV too high. So a change in the barrier for electrons between insulators was no better than predicting none.", "caveats": ["By our own rule, a cell is partly crystallised if its cations' strongest Bragg peak is over half a perfect crystal's. Glassy ones have 0.15 to 0.4 of it, and some lie between.", "The hybrid's gaps of these glasses can miss those of real films by about 2 eV either way. Silica's is 9.9 eV against a measured 8.9 (Afanas'ev and Stesmans, 2000), and MgO's barriers on GaN are 2.3 eV for holes and 0.1 for electrons, against a measured 1.2 and 2.8 (Supardan and colleagues, 2019)."], "quench_ps": 14.4, "partly_crystallised": false, "strongest_bragg_peak_of_the_cations": 0.435, "barriers_ev": {"electrons": -0.74, "holes": 1.513}, "r2scan_gap_at_one_k_point_ev": 1.576, "largest_force_left_ev_angstrom": 0.112, "structure_from_learned_potential": {"lattice_angstrom": [[9.228, 5.328, 0.0], [-9.228, 5.328, 0.0], [0.0, 0.0, 43.136]], "sites_fractional": [["Si", 0.0016, 0.5071, 0.637], ["Si", 0.168, 0.8379, 0.6346], ["Si", 0.9965, 0.0016, 0.6352], ["Si", 0.168, 0.3325, 0.6384], ["Si", 0.33, 0.6699, 0.6366], ["Si", 0.3363, 0.1712, 0.6326], ["Si", 0.5008, 0.5038, 0.6357], ["Si", 0.6677, 0.8343, 0.6357], ["Si", 0.4988, 0.0047, 0.6352], ["Si", 0.6696, 0.3367, 0.6355], ["Si", 0.8332, 0.6659, 0.6354], ["Si", 0.8294, 0.1674, 0.6338], ["C", 0.1659, 0.6697, 0.6207], ["C", 0.3332, 0.0018, 0.6195], ["C", 0.1655, 0.1683, 0.621], ["C", 0.3314, 0.5018, 0.6225], ["C", 0.4995, 0.8352, 0.6223], ["C", 0.5038, 0.3392, 0.6205], ["C", 0.6676, 0.6687, 0.621], ["C", 0.8312, 0.0018, 0.6198], ["C", 0.6651, 0.169, 0.62], ["C", 0.8354, 0.5017, 0.6205], ["C", 0.9993, 0.8352, 0.6215], ["C", 0.0014, 0.3368, 0.6234], ["Si", 0.1663, 0.6669, 0.5771], ["Si", 0.3333, 0.9998, 0.5764], ["Si", 0.166, 0.1672, 0.5771], ["Si", 0.3325, 0.5, 0.5778], ["Si", 0.4998, 0.8335, 0.5776], ["Si", 0.5013, 0.3349, 0.5769], ["Si", 0.6668, 0.6669, 0.5771], ["Si", 0.8327, 0.0, 0.5766], ["Si", 0.6662, 0.1669, 0.5766], ["Si", 0.8339, 0.5002, 0.5771], ["Si", 0.9998, 0.8335, 0.5772], ["Si", 0.0007, 0.3344, 0.5779], ["C", 0.1667, 0.5, 0.5625], ["C", 0.3333, 0.8333, 0.5625], ["C", 0.1667, 1.0, 0.5625], ["C", 0.3333, 0.3333, 0.5625], ["C", 0.5, 0.6667, 0.5625], ["C", 0.5, 0.1667, 0.5625], ["C", 0.6667, 0.5, 0.5625], ["C", 0.8333, 0.8333, 0.5625], ["C", 0.6667, 1.0, 0.5625], ["C", 0.8333, 0.3333, 0.5625], ["C", 0.0, 0.6667, 0.5625], ["C", 0.0, 0.1667, 0.5625], ["Si", 0.1667, 0.5, 0.5186], ["Si", 0.3333, 0.8333, 0.5186], ["Si", 0.1667, 1.0, 0.5186], ["Si", 0.3333, 0.3333, 0.5186], ["Si", 0.5, 0.6667, 0.5186], ["Si", 0.5, 0.1667, 0.5186], ["Si", 0.6667, 0.5, 0.5186], ["Si", 0.8333, 0.8333, 0.5186], ["Si", 0.6667, 1.0, 0.5186], ["Si", 0.8333, 0.3333, 0.5186], ["Si", 0.0, 0.6667, 0.5186], ["Si", 0.0, 0.1667, 0.5186], ["C", 0.1667, 0.6667, 0.5039], ["C", 0.3333, 0.0, 0.5039], ["C", 0.1667, 0.1667, 0.5039], ["C", 0.3333, 0.5, 0.5039], ["C", 0.5, 0.8333, 0.5039], ["C", 0.5, 0.3333, 0.5039], ["C", 0.6667, 0.6667, 0.5039], ["C", 0.8333, 0.0, 0.5039], ["C", 0.6667, 0.1667, 0.5039], ["C", 0.8333, 0.5, 0.5039], ["C", 0.0, 0.8333, 0.5039], ["C", 0.0, 0.3333, 0.5039], ["Si", 0.1667, 0.6667, 0.4602], ["Si", 0.3333, 0.0, 0.4602], ["Si", 0.1667, 0.1667, 0.4602], ["Si", 0.3333, 0.5, 0.4602], ["Si", 0.5, 0.8333, 0.4602], ["Si", 0.5, 0.3333, 0.4602], ["Si", 0.6667, 0.6667, 0.4602], ["Si", 0.8333, 0.0, 0.4602], ["Si", 0.6667, 0.1667, 0.4602], ["Si", 0.8333, 0.5, 0.4602], ["Si", 0.0, 0.8333, 0.4602], ["Si", 0.0, 0.3333, 0.4602], ["C", 1.0, 0.5, 0.4457], ["C", 0.1667, 0.8333, 0.4457], ["C", 0.0, 0.0, 0.4457], ["C", 0.1667, 0.3333, 0.4457], ["C", 0.3333, 0.6667, 0.4457], ["C", 0.3333, 0.1667, 0.4457], ["C", 0.5, 0.5, 0.4457], ["C", 0.6667, 0.8333, 0.4457], ["C", 0.5, 1.0, 0.4457], ["C", 0.6667, 0.3333, 0.4457], ["C", 0.8333, 0.6667, 0.4457], ["C", 0.8333, 0.1667, 0.4457], ["Si", 1.0, 0.5, 0.4018], ["Si", 0.1667, 0.8333, 0.4018], ["Si", 0.0, 0.0, 0.4018], ["Si", 0.1667, 0.3333, 0.4018], ["Si", 0.3333, 0.6667, 0.4018], ["Si", 0.3333, 0.1667, 0.4018], ["Si", 0.5, 0.5, 0.4018], ["Si", 0.6667, 0.8333, 0.4018], ["Si", 0.5, 1.0, 0.4018], ["Si", 0.6667, 0.3333, 0.4018], ["Si", 0.8333, 0.6667, 0.4018], ["Si", 0.8333, 0.1667, 0.4018], ["C", 0.1667, 0.6667, 0.3872], ["C", 0.3333, 0.0, 0.3872], ["C", 0.1667, 0.1667, 0.3872], ["C", 0.3333, 0.5, 0.3872], ["C", 0.5, 0.8333, 0.3872], ["C", 0.5, 0.3333, 0.3872], ["C", 0.6667, 0.6667, 0.3872], ["C", 0.8333, 0.0, 0.3872], ["C", 0.6667, 0.1667, 0.3872], ["C", 0.8333, 0.5, 0.3872], ["C", 0.0, 0.8333, 0.3872], ["C", 0.0, 0.3333, 0.3872], ["H", 0.1667, 0.6667, 0.3624], ["H", 0.3333, 0.0, 0.3624], ["H", 0.1667, 0.1667, 0.3624], ["H", 0.3333, 0.5, 0.3624], ["H", 0.5, 0.8333, 0.3624], ["H", 0.5, 0.3333, 0.3624], ["H", 0.6667, 0.6667, 0.3624], ["H", 0.8333, 0.0, 0.3624], ["H", 0.6667, 0.1667, 0.3624], ["H", 0.8333, 0.5, 0.3624], ["H", 0.0, 0.8333, 0.3624], ["H", 0.0, 0.3333, 0.3624], ["Si", 0.9994, 0.4988, 0.9999], ["Si", 0.1657, 0.8334, 0.0005], ["Si", 0.9953, 0.9979, 0.9996], ["Si", 0.1675, 0.3348, 0.9989], ["Si", 0.3286, 0.6666, 0.9994], ["Si", 0.3326, 0.1694, 0.9994], ["Si", 0.5002, 0.5007, 0.999], ["Si", 0.6656, 0.8367, 0.9999], ["Si", 0.4969, 0.0018, 0.0014], ["Si", 0.6638, 0.3336, 0.001], ["Si", 0.8308, 0.6691, 0.9996], ["Si", 0.8308, 0.1664, 0.0005], ["C", 0.1636, 0.6656, 0.0151], ["C", 0.331, 0.0019, 0.015], ["C", 0.1639, 0.1664, 0.0134], ["C", 0.3333, 0.5014, 0.0138], ["C", 0.4971, 0.8334, 0.0142], ["C", 0.4988, 0.335, 0.0152], ["C", 0.6646, 0.6685, 0.0142], ["C", 0.8316, 0.001, 0.0152], ["C", 0.6649, 0.1674, 0.0154], ["C", 0.8328, 0.5019, 0.0139], ["C", 0.9983, 0.833, 0.0143], ["C", 0.9998, 0.3326, 0.0143], ["Si", 0.166, 0.6662, 0.0584], ["Si", 0.333, 0.0006, 0.0584], ["Si", 0.1661, 0.1667, 0.0577], ["Si", 0.3335, 0.5002, 0.0578], ["Si", 0.4994, 0.833, 0.0582], ["Si", 0.4996, 0.3336, 0.0584], ["Si", 0.6661, 0.6669, 0.0581], ["Si", 0.8332, 0.0003, 0.0585], ["Si", 0.6663, 0.1667, 0.0587], ["Si", 0.8335, 0.5007, 0.058], ["Si", 0.9996, 0.8331, 0.0582], ["Si", 0.0003, 0.3331, 0.0581], ["C", 0.1667, 0.5, 0.0728], ["C", 0.3333, 0.8333, 0.0728], ["C", 0.1667, 1.0, 0.0728], ["C", 0.3333, 0.3333, 0.0728], ["C", 0.5, 0.6667, 0.0728], ["C", 0.5, 0.1667, 0.0728], ["C", 0.6667, 0.5, 0.0728], ["C", 0.8333, 0.8333, 0.0728], ["C", 0.6667, 1.0, 0.0728], ["C", 0.8333, 0.3333, 0.0728], ["C", 0.0, 0.6667, 0.0728], ["C", 0.0, 0.1667, 0.0728], ["Si", 0.1667, 0.5, 0.1167], ["Si", 0.3333, 0.8333, 0.1167], ["Si", 0.1667, 1.0, 0.1167], ["Si", 0.3333, 0.3333, 0.1167], ["Si", 0.5, 0.6667, 0.1167], ["Si", 0.5, 0.1667, 0.1167], ["Si", 0.6667, 0.5, 0.1167], ["Si", 0.8333, 0.8333, 0.1167], ["Si", 0.6667, 1.0, 0.1167], ["Si", 0.8333, 0.3333, 0.1167], ["Si", 0.0, 0.6667, 0.1167], ["Si", 0.0, 0.1667, 0.1167], ["C", 0.1667, 0.6667, 0.1314], ["C", 0.3333, 0.0, 0.1314], ["C", 0.1667, 0.1667, 0.1314], ["C", 0.3333, 0.5, 0.1314], ["C", 0.5, 0.8333, 0.1314], ["C", 0.5, 0.3333, 0.1314], ["C", 0.6667, 0.6667, 0.1314], ["C", 0.8333, 0.0, 0.1314], ["C", 0.6667, 0.1667, 0.1314], ["C", 0.8333, 0.5, 0.1314], ["C", 0.0, 0.8333, 0.1314], ["C", 0.0, 0.3333, 0.1314], ["Si", 0.1667, 0.6667, 0.1751], ["Si", 0.3333, 0.0, 0.1751], ["Si", 0.1667, 0.1667, 0.1751], ["Si", 0.3333, 0.5, 0.1751], ["Si", 0.5, 0.8333, 0.1751], ["Si", 0.5, 0.3333, 0.1751], ["Si", 0.6667, 0.6667, 0.1751], ["Si", 0.8333, 0.0, 0.1751], ["Si", 0.6667, 0.1667, 0.1751], ["Si", 0.8333, 0.5, 0.1751], ["Si", 0.0, 0.8333, 0.1751], ["Si", 0.0, 0.3333, 0.1751], ["C", 1.0, 0.5, 0.1896], ["C", 0.1667, 0.8333, 0.1896], ["C", 0.0, 0.0, 0.1896], ["C", 0.1667, 0.3333, 0.1896], ["C", 0.3333, 0.6667, 0.1896], ["C", 0.3333, 0.1667, 0.1896], ["C", 0.5, 0.5, 0.1896], ["C", 0.6667, 0.8333, 0.1896], ["C", 0.5, 1.0, 0.1896], ["C", 0.6667, 0.3333, 0.1896], ["C", 0.8333, 0.6667, 0.1896], ["C", 0.8333, 0.1667, 0.1896], ["Si", 1.0, 0.5, 0.2335], ["Si", 0.1667, 0.8333, 0.2335], ["Si", 0.0, 0.0, 0.2335], ["Si", 0.1667, 0.3333, 0.2335], ["Si", 0.3333, 0.6667, 0.2335], ["Si", 0.3333, 0.1667, 0.2335], ["Si", 0.5, 0.5, 0.2335], ["Si", 0.6667, 0.8333, 0.2335], ["Si", 0.5, 1.0, 0.2335], ["Si", 0.6667, 0.3333, 0.2335], ["Si", 0.8333, 0.6667, 0.2335], ["Si", 0.8333, 0.1667, 0.2335], ["C", 0.1667, 0.6667, 0.2481], ["C", 0.3333, 0.0, 0.2481], ["C", 0.1667, 0.1667, 0.2481], ["C", 0.3333, 0.5, 0.2481], ["C", 0.5, 0.8333, 0.2481], ["C", 0.5, 0.3333, 0.2481], ["C", 0.6667, 0.6667, 0.2481], ["C", 0.8333, 0.0, 0.2481], ["C", 0.6667, 0.1667, 0.2481], ["C", 0.8333, 0.5, 0.2481], ["C", 0.0, 0.8333, 0.2481], ["C", 0.0, 0.3333, 0.2481], ["H", 0.1667, 0.6667, 0.2729], ["H", 0.3333, 0.0, 0.2729], ["H", 0.1667, 0.1667, 0.2729], ["H", 0.3333, 0.5, 0.2729], ["H", 0.5, 0.8333, 0.2729], ["H", 0.5, 0.3333, 0.2729], ["H", 0.6667, 0.6667, 0.2729], ["H", 0.8333, 0.0, 0.2729], ["H", 0.6667, 0.1667, 0.2729], ["H", 0.8333, 0.5, 0.2729], ["H", 0.0, 0.8333, 0.2729], ["H", 0.0, 0.3333, 0.2729], ["O", 0.2277, 0.6875, 0.9066], ["O", 0.991, 0.8857, 0.9055], ["O", 0.5951, 0.0769, 0.7687], ["Ti", 0.3133, 0.0297, 0.6972], ["O", 0.6956, 0.9294, 0.8055], ["O", 0.8309, 0.6477, 0.6731], ["O", 0.6901, 0.5355, 0.7254], ["N", 0.3464, 0.1886, 0.9601], ["N", 0.6893, 0.3383, 0.6754], ["O", 0.0222, 0.3724, 0.8374], ["Ti", 0.3241, 0.8138, 0.8124], ["Ti", 0.9687, 0.1084, 0.7657], ["O", 0.2925, 0.2357, 0.8213], ["O", 0.2868, 0.8717, 0.7268], ["Ti", 0.3667, 0.3339, 0.7773], ["O", 0.513, 0.346, 0.9154], ["Ti", 0.6695, 0.0019, 0.9336], ["Ti", 0.8226, 0.0081, 0.694], ["O", 0.3465, 0.1731, 0.6697], ["O", 0.9742, 0.1399, 0.7226], ["O", 0.3202, 0.4873, 0.7929], ["O", 0.3149, 0.4908, 0.9124], ["Ti", 0.1808, 0.4986, 0.8179], ["N", 0.4793, 0.9088, 0.8485], ["Ti", 0.817, 0.5098, 0.701], ["Ti", 0.6576, 0.6272, 0.8569], ["O", 0.7109, 0.6652, 0.9064], ["O", 0.2524, 0.2215, 0.8971], ["O", 0.5063, 0.4954, 0.961], ["Ti", 0.935, 0.2496, 0.8697], ["O", 0.9995, 0.4813, 0.962], ["O", 0.3249, 0.1355, 0.7704], ["Ti", 0.0126, 0.9685, 0.8683], ["O", 0.8177, 0.1643, 0.9627], ["O", 0.664, 0.3334, 0.9632], ["Ti", 0.2013, 0.0362, 0.8066], ["O", 0.3993, 0.0218, 0.81], ["O", 0.477, 0.1333, 0.7239], ["O", 0.4745, 0.4668, 0.8608], ["Ti", 0.8462, 0.8503, 0.9323], ["O", 0.8716, 0.4785, 0.7804], ["Ti", 0.333, 0.3318, 0.933], ["O", 0.5362, 0.7155, 0.7374], ["Ti", 0.6806, 0.5182, 0.9318], ["O", 0.1852, 0.8574, 0.7854], ["Ti", 0.6782, 0.9364, 0.848], ["O", 0.0188, 0.0079, 0.7973], ["Ti", 0.6493, 0.1766, 0.7009], ["O", 0.8046, 0.9041, 0.7587], ["O", 0.3095, 0.6772, 0.6744], ["Ti", 0.1783, 0.6865, 0.7011], ["O", 0.3103, 0.6678, 0.9618], ["O", 0.9716, 0.9755, 0.9622], ["Ti", 0.3538, 0.6078, 0.7568], ["O", 0.2785, 0.6489, 0.8438], ["O", 0.7584, 0.5314, 0.8466], ["Ti", 0.3124, 0.84, 0.935], ["O", 0.5524, 0.4119, 0.7836], ["O", 0.8329, 0.8555, 0.8476], ["O", 0.8156, 0.674, 0.9614], ["O", 0.0109, 0.5346, 0.6756], ["O", 0.6812, 0.8397, 0.6738], ["Ti", 0.7322, 0.514, 0.8052], ["Ti", 0.3925, 0.0046, 0.7609], ["Ti", 0.8451, 0.3414, 0.9331], ["O", 0.1469, 0.6131, 0.793], ["O", 0.7736, 0.317, 0.73], ["O", 0.8953, 0.7117, 0.7891], ["O", 0.1852, 0.3491, 0.9607], ["O", 0.0152, 0.1371, 0.8648], ["O", 0.5034, 0.5135, 0.6734], ["O", 0.1738, 0.3217, 0.6765], ["Ti", 0.3694, 0.2762, 0.8628], ["O", 0.6791, 0.0088, 0.7216], ["Ti", 0.485, 0.1694, 0.9341], ["O", 0.1598, 0.9673, 0.8471], ["Ti", 0.1849, 0.2508, 0.7158], ["N", 0.995, 0.3595, 0.9075], ["O", 0.4931, 0.0036, 0.9632], ["Ti", 0.5695, 0.1318, 0.8379], ["N", 0.7397, 0.1304, 0.8565], ["O", 0.5699, 0.7475, 0.8693], ["O", 0.1775, 0.8322, 0.963], ["O", 0.6736, 0.2848, 0.81], ["Ti", 0.7641, 0.2729, 0.7728], ["Ti", 0.6254, 0.9112, 0.7599], ["O", 0.495, 0.0247, 0.673], ["O", 0.7911, 0.9712, 0.91], ["Ti", 0.1746, 0.505, 0.9294], ["Ti", 0.4095, 0.7581, 0.8779], ["O", 0.6763, 0.855, 0.9621], ["O", 0.199, 0.0907, 0.717], ["N", 0.4218, 0.8065, 0.7778], ["N", 0.6535, 0.6488, 0.8129], ["O", 0.1554, 0.246, 0.7628], ["O", 0.8887, 0.2106, 0.7809], ["O", 0.668, 0.1687, 0.9188], ["O", 0.3515, 0.0056, 0.9148], ["N", 0.3732, 0.4285, 0.735], ["Ti", 0.8048, 0.823, 0.8009], ["Ti", 0.0213, 0.6661, 0.7695], ["O", 0.4903, 0.2008, 0.8634], ["O", 0.182, 0.8481, 0.6732], ["O", 0.4949, 0.8635, 0.9152], ["O", 0.974, 0.0025, 0.6725], ["O", 0.2091, 0.5828, 0.7321], ["Ti", 0.5423, 0.5616, 0.7139], ["O", 0.807, 0.1505, 0.6725], ["O", 0.81, 0.4758, 0.9157], ["O", 0.997, 0.6467, 0.7278]]}, "structure_after_r2scan": {"lattice_angstrom": [[9.228, 5.328, 0.0], [-9.228, 5.328, 0.0], [0.0, 0.0, 43.136]], "sites_fractional": [["Si", 0.0037, 0.5053, 0.6366], ["Si", 0.1694, 0.8353, 0.6347], ["Si", 0.9991, 0.0009, 0.6343], ["Si", 0.1688, 0.3304, 0.6381], ["Si", 0.3323, 0.6683, 0.6357], ["Si", 0.3337, 0.1692, 0.6346], ["Si", 0.5026, 0.5037, 0.6359], ["Si", 0.6696, 0.8331, 0.6351], ["Si", 0.5003, 0.0039, 0.635], ["Si", 0.6713, 0.3352, 0.6358], ["Si", 0.8349, 0.6645, 0.6353], ["Si", 0.831, 0.1662, 0.6338], ["C", 0.1676, 0.6683, 0.6204], ["C", 0.334, 0.0021, 0.6202], ["C", 0.167, 0.1674, 0.6205], ["C", 0.3331, 0.5004, 0.6223], ["C", 0.5013, 0.8347, 0.6221], ["C", 0.5028, 0.3361, 0.6218], ["C", 0.6692, 0.6674, 0.6208], ["C", 0.833, 0.0011, 0.6196], ["C", 0.6668, 0.1679, 0.62], ["C", 0.8365, 0.5003, 0.6205], ["C", 0.0009, 0.8336, 0.6214], ["C", 0.0022, 0.3352, 0.6233], ["Si", 0.1664, 0.6667, 0.5769], ["Si", 0.3332, 0.0002, 0.5767], ["Si", 0.1666, 0.167, 0.577], ["Si", 0.3328, 0.4996, 0.5778], ["Si", 0.5001, 0.8335, 0.5774], ["Si", 0.5008, 0.334, 0.5774], ["Si", 0.6671, 0.6666, 0.5771], ["Si", 0.833, 0.0, 0.5765], ["Si", 0.6665, 0.1669, 0.5767], ["Si", 0.8339, 0.4998, 0.577], ["Si", 0.0001, 0.8331, 0.5772], ["Si", 0.0008, 0.3339, 0.5778], ["C", 0.1667, 0.5, 0.5625], ["C", 0.3333, 0.8333, 0.5625], ["C", 0.1667, 1.0, 0.5625], ["C", 0.3333, 0.3333, 0.5625], ["C", 0.5, 0.6667, 0.5625], ["C", 0.5, 0.1667, 0.5625], ["C", 0.6667, 0.5, 0.5625], ["C", 0.8333, 0.8333, 0.5625], ["C", 0.6667, 1.0, 0.5625], ["C", 0.8333, 0.3333, 0.5625], ["C", 0.0, 0.6667, 0.5625], ["C", 0.0, 0.1667, 0.5625], ["Si", 0.1667, 0.5, 0.5186], ["Si", 0.3333, 0.8333, 0.5186], ["Si", 0.1667, 1.0, 0.5186], ["Si", 0.3333, 0.3333, 0.5186], ["Si", 0.5, 0.6667, 0.5186], ["Si", 0.5, 0.1667, 0.5186], ["Si", 0.6667, 0.5, 0.5186], ["Si", 0.8333, 0.8333, 0.5186], ["Si", 0.6667, 1.0, 0.5186], ["Si", 0.8333, 0.3333, 0.5186], ["Si", 0.0, 0.6667, 0.5186], ["Si", 0.0, 0.1667, 0.5186], ["C", 0.1667, 0.6667, 0.5039], ["C", 0.3333, 0.0, 0.5039], ["C", 0.1667, 0.1667, 0.5039], ["C", 0.3333, 0.5, 0.5039], ["C", 0.5, 0.8333, 0.5039], ["C", 0.5, 0.3333, 0.5039], ["C", 0.6667, 0.6667, 0.5039], ["C", 0.8333, 0.0, 0.5039], ["C", 0.6667, 0.1667, 0.5039], ["C", 0.8333, 0.5, 0.5039], ["C", 0.0, 0.8333, 0.5039], ["C", 0.0, 0.3333, 0.5039], ["Si", 0.1667, 0.6667, 0.4602], ["Si", 0.3333, 0.0, 0.4602], ["Si", 0.1667, 0.1667, 0.4602], ["Si", 0.3333, 0.5, 0.4602], ["Si", 0.5, 0.8333, 0.4602], ["Si", 0.5, 0.3333, 0.4602], ["Si", 0.6667, 0.6667, 0.4602], ["Si", 0.8333, 0.0, 0.4602], ["Si", 0.6667, 0.1667, 0.4602], ["Si", 0.8333, 0.5, 0.4602], ["Si", 0.0, 0.8333, 0.4602], ["Si", 0.0, 0.3333, 0.4602], ["C", 1.0, 0.5, 0.4457], ["C", 0.1667, 0.8333, 0.4457], ["C", 0.0, 0.0, 0.4457], ["C", 0.1667, 0.3333, 0.4457], ["C", 0.3333, 0.6667, 0.4457], ["C", 0.3333, 0.1667, 0.4457], ["C", 0.5, 0.5, 0.4457], ["C", 0.6667, 0.8333, 0.4457], ["C", 0.5, 1.0, 0.4457], ["C", 0.6667, 0.3333, 0.4457], ["C", 0.8333, 0.6667, 0.4457], ["C", 0.8333, 0.1667, 0.4457], ["Si", 1.0, 0.5, 0.4018], ["Si", 0.1667, 0.8333, 0.4018], ["Si", 0.0, 0.0, 0.4018], ["Si", 0.1667, 0.3333, 0.4018], ["Si", 0.3333, 0.6667, 0.4018], ["Si", 0.3333, 0.1667, 0.4018], ["Si", 0.5, 0.5, 0.4018], ["Si", 0.6667, 0.8333, 0.4018], ["Si", 0.5, 1.0, 0.4018], ["Si", 0.6667, 0.3333, 0.4018], ["Si", 0.8333, 0.6667, 0.4018], ["Si", 0.8333, 0.1667, 0.4018], ["C", 0.1667, 0.6667, 0.3872], ["C", 0.3333, 0.0, 0.3872], ["C", 0.1667, 0.1667, 0.3872], ["C", 0.3333, 0.5, 0.3872], ["C", 0.5, 0.8333, 0.3872], ["C", 0.5, 0.3333, 0.3872], ["C", 0.6667, 0.6667, 0.3872], ["C", 0.8333, 0.0, 0.3872], ["C", 0.6667, 0.1667, 0.3872], ["C", 0.8333, 0.5, 0.3872], ["C", 0.0, 0.8333, 0.3872], ["C", 0.0, 0.3333, 0.3872], ["H", 0.1667, 0.6667, 0.3624], ["H", 0.3333, 0.0, 0.3624], ["H", 0.1667, 0.1667, 0.3624], ["H", 0.3333, 0.5, 0.3624], ["H", 0.5, 0.8333, 0.3624], ["H", 0.5, 0.3333, 0.3624], ["H", 0.6667, 0.6667, 0.3624], ["H", 0.8333, 0.0, 0.3624], ["H", 0.6667, 0.1667, 0.3624], ["H", 0.8333, 0.5, 0.3624], ["H", 0.0, 0.8333, 0.3624], ["H", 0.0, 0.3333, 0.3624], ["Si", 0.9994, 0.4962, 0.9996], ["Si", 0.166, 0.831, 0.0003], ["Si", 0.9956, 0.9958, 0.9998], ["Si", 0.1679, 0.3328, 0.9989], ["Si", 0.3289, 0.6642, 0.9994], ["Si", 0.3332, 0.1667, 0.9993], ["Si", 0.5002, 0.4979, 0.9989], ["Si", 0.666, 0.8339, 0.0002], ["Si", 0.4974, 0.9992, 0.0014], ["Si", 0.6641, 0.3312, 0.0009], ["Si", 0.831, 0.6665, 0.9999], ["Si", 0.8312, 0.164, 0.0005], ["C", 0.1637, 0.6635, 0.0147], ["C", 0.3314, 0.9994, 0.0147], ["C", 0.1642, 0.1644, 0.0132], ["C", 0.3337, 0.4996, 0.0136], ["C", 0.4974, 0.8312, 0.014], ["C", 0.4991, 0.3328, 0.015], ["C", 0.6647, 0.6661, 0.0141], ["C", 0.832, 0.999, 0.0151], ["C", 0.6653, 0.1653, 0.0151], ["C", 0.8331, 0.4997, 0.0136], ["C", 0.999, 0.8312, 0.0141], ["C", 0.0001, 0.3306, 0.014], ["Si", 0.1659, 0.6658, 0.0583], ["Si", 0.333, 0.0002, 0.0584], ["Si", 0.1661, 0.1663, 0.0577], ["Si", 0.3335, 0.5, 0.0578], ["Si", 0.4994, 0.8326, 0.0581], ["Si", 0.4996, 0.3332, 0.0583], ["Si", 0.6659, 0.6663, 0.0581], ["Si", 0.8332, 1.0, 0.0585], ["Si", 0.6662, 0.1663, 0.0586], ["Si", 0.8335, 0.5003, 0.058], ["Si", 0.9998, 0.8327, 0.0581], ["Si", 0.0003, 0.3327, 0.0581], ["C", 0.1667, 0.5, 0.0728], ["C", 0.3333, 0.8333, 0.0728], ["C", 0.1667, 1.0, 0.0728], ["C", 0.3333, 0.3333, 0.0728], ["C", 0.5, 0.6667, 0.0728], ["C", 0.5, 0.1667, 0.0728], ["C", 0.6667, 0.5, 0.0728], ["C", 0.8333, 0.8333, 0.0728], ["C", 0.6667, 1.0, 0.0728], ["C", 0.8333, 0.3333, 0.0728], ["C", 0.0, 0.6667, 0.0728], ["C", 0.0, 0.1667, 0.0728], ["Si", 0.1667, 0.5, 0.1167], ["Si", 0.3333, 0.8333, 0.1167], ["Si", 0.1667, 1.0, 0.1167], ["Si", 0.3333, 0.3333, 0.1167], ["Si", 0.5, 0.6667, 0.1167], ["Si", 0.5, 0.1667, 0.1167], ["Si", 0.6667, 0.5, 0.1167], ["Si", 0.8333, 0.8333, 0.1167], ["Si", 0.6667, 1.0, 0.1167], ["Si", 0.8333, 0.3333, 0.1167], ["Si", 0.0, 0.6667, 0.1167], ["Si", 0.0, 0.1667, 0.1167], ["C", 0.1667, 0.6667, 0.1314], ["C", 0.3333, 0.0, 0.1314], ["C", 0.1667, 0.1667, 0.1314], ["C", 0.3333, 0.5, 0.1314], ["C", 0.5, 0.8333, 0.1314], ["C", 0.5, 0.3333, 0.1314], ["C", 0.6667, 0.6667, 0.1314], ["C", 0.8333, 0.0, 0.1314], ["C", 0.6667, 0.1667, 0.1314], ["C", 0.8333, 0.5, 0.1314], ["C", 0.0, 0.8333, 0.1314], ["C", 0.0, 0.3333, 0.1314], ["Si", 0.1667, 0.6667, 0.1751], ["Si", 0.3333, 0.0, 0.1751], ["Si", 0.1667, 0.1667, 0.1751], ["Si", 0.3333, 0.5, 0.1751], ["Si", 0.5, 0.8333, 0.1751], ["Si", 0.5, 0.3333, 0.1751], ["Si", 0.6667, 0.6667, 0.1751], ["Si", 0.8333, 0.0, 0.1751], ["Si", 0.6667, 0.1667, 0.1751], ["Si", 0.8333, 0.5, 0.1751], ["Si", 0.0, 0.8333, 0.1751], ["Si", 0.0, 0.3333, 0.1751], ["C", 1.0, 0.5, 0.1896], ["C", 0.1667, 0.8333, 0.1896], ["C", 0.0, 0.0, 0.1896], ["C", 0.1667, 0.3333, 0.1896], ["C", 0.3333, 0.6667, 0.1896], ["C", 0.3333, 0.1667, 0.1896], ["C", 0.5, 0.5, 0.1896], ["C", 0.6667, 0.8333, 0.1896], ["C", 0.5, 1.0, 0.1896], ["C", 0.6667, 0.3333, 0.1896], ["C", 0.8333, 0.6667, 0.1896], ["C", 0.8333, 0.1667, 0.1896], ["Si", 1.0, 0.5, 0.2335], ["Si", 0.1667, 0.8333, 0.2335], ["Si", 0.0, 0.0, 0.2335], ["Si", 0.1667, 0.3333, 0.2335], ["Si", 0.3333, 0.6667, 0.2335], ["Si", 0.3333, 0.1667, 0.2335], ["Si", 0.5, 0.5, 0.2335], ["Si", 0.6667, 0.8333, 0.2335], ["Si", 0.5, 1.0, 0.2335], ["Si", 0.6667, 0.3333, 0.2335], ["Si", 0.8333, 0.6667, 0.2335], ["Si", 0.8333, 0.1667, 0.2335], ["C", 0.1667, 0.6667, 0.2481], ["C", 0.3333, 0.0, 0.2481], ["C", 0.1667, 0.1667, 0.2481], ["C", 0.3333, 0.5, 0.2481], ["C", 0.5, 0.8333, 0.2481], ["C", 0.5, 0.3333, 0.2481], ["C", 0.6667, 0.6667, 0.2481], ["C", 0.8333, 0.0, 0.2481], ["C", 0.6667, 0.1667, 0.2481], ["C", 0.8333, 0.5, 0.2481], ["C", 0.0, 0.8333, 0.2481], ["C", 0.0, 0.3333, 0.2481], ["H", 0.1667, 0.6667, 0.2729], ["H", 0.3333, 0.0, 0.2729], ["H", 0.1667, 0.1667, 0.2729], ["H", 0.3333, 0.5, 0.2729], ["H", 0.5, 0.8333, 0.2729], ["H", 0.5, 0.3333, 0.2729], ["H", 0.6667, 0.6667, 0.2729], ["H", 0.8333, 0.0, 0.2729], ["H", 0.6667, 0.1667, 0.2729], ["H", 0.8333, 0.5, 0.2729], ["H", 0.0, 0.8333, 0.2729], ["H", 0.0, 0.3333, 0.2729], ["O", 0.2309, 0.6823, 0.9062], ["O", 0.9908, 0.8726, 0.9069], ["O", 0.6062, 0.0665, 0.7689], ["Ti", 0.3147, 0.0119, 0.6981], ["O", 0.7026, 0.9147, 0.8077], ["O", 0.8366, 0.6455, 0.673], ["O", 0.7016, 0.5344, 0.7254], ["N", 0.3462, 0.1821, 0.9596], ["N", 0.6942, 0.3352, 0.6758], ["O", 0.0397, 0.3583, 0.8357], ["Ti", 0.3343, 0.8068, 0.8137], ["Ti", 0.9842, 0.0972, 0.7651], ["O", 0.2994, 0.2191, 0.8231], ["O", 0.2949, 0.8573, 0.7271], ["Ti", 0.3772, 0.3183, 0.7734], ["O", 0.5137, 0.3388, 0.9149], ["Ti", 0.6727, 0.996, 0.9341], ["Ti", 0.8285, 0.003, 0.6932], ["O", 0.3272, 0.1654, 0.6726], ["O", 0.9811, 0.1176, 0.722], ["O", 0.3352, 0.4745, 0.7907], ["O", 0.3154, 0.4844, 0.9113], ["Ti", 0.2007, 0.4858, 0.8179], ["N", 0.4891, 0.9023, 0.8492], ["Ti", 0.826, 0.51, 0.7007], ["Ti", 0.6633, 0.6125, 0.8579], ["O", 0.7112, 0.6541, 0.9063], ["O", 0.2566, 0.2134, 0.8971], ["O", 0.5058, 0.4892, 0.9607], ["Ti", 0.9455, 0.2429, 0.8694], ["O", 0.999, 0.4769, 0.9615], ["O", 0.3297, 0.1178, 0.771], ["Ti", 0.0181, 0.954, 0.8699], ["O", 0.8192, 0.1598, 0.9624], ["O", 0.6648, 0.3294, 0.9628], ["Ti", 0.2107, 0.0262, 0.8089], ["O", 0.4084, 0.0123, 0.8104], ["O", 0.4823, 0.1206, 0.7245], ["O", 0.4773, 0.458, 0.8603], ["Ti", 0.8463, 0.8426, 0.9339], ["O", 0.8872, 0.4655, 0.7826], ["Ti", 0.3343, 0.3232, 0.9342], ["O", 0.5344, 0.6936, 0.7398], ["Ti", 0.6818, 0.5096, 0.9323], ["O", 0.1898, 0.8366, 0.7883], ["Ti", 0.6917, 0.9274, 0.85], ["O", 0.0297, 0.996, 0.7973], ["Ti", 0.6573, 0.1752, 0.7007], ["O", 0.8103, 0.8905, 0.7601], ["O", 0.3152, 0.6733, 0.6735], ["Ti", 0.1852, 0.6748, 0.7009], ["O", 0.3125, 0.6647, 0.9614], ["O", 0.9723, 0.9728, 0.9622], ["Ti", 0.3539, 0.6131, 0.7598], ["O", 0.2877, 0.6413, 0.8433], ["O", 0.7587, 0.5133, 0.847], ["Ti", 0.3128, 0.8331, 0.9354], ["O", 0.5642, 0.4009, 0.7817], ["O", 0.8398, 0.8394, 0.8488], ["O", 0.8164, 0.6698, 0.9613], ["O", 0.0147, 0.5303, 0.6752], ["O", 0.6874, 0.8394, 0.6729], ["Ti", 0.7378, 0.5017, 0.8051], ["Ti", 0.4041, 0.9952, 0.7612], ["Ti", 0.8481, 0.3362, 0.9333], ["O", 0.1705, 0.5937, 0.7897], ["O", 0.7776, 0.307, 0.7306], ["O", 0.8994, 0.6964, 0.7887], ["O", 0.1871, 0.3454, 0.9605], ["O", 0.0137, 0.1197, 0.8661], ["O", 0.511, 0.5174, 0.6735], ["O", 0.1732, 0.3155, 0.676], ["Ti", 0.3794, 0.267, 0.8644], ["O", 0.6855, 0.9945, 0.722], ["Ti", 0.4888, 0.1619, 0.9334], ["O", 0.1624, 0.9484, 0.8483], ["Ti", 0.1951, 0.2189, 0.7108], ["N", 0.9967, 0.3514, 0.9073], ["O", 0.4939, 0.9987, 0.9628], ["Ti", 0.5789, 0.1214, 0.8391], ["N", 0.7513, 0.1239, 0.8564], ["O", 0.5748, 0.7365, 0.8694], ["O", 0.1782, 0.8286, 0.9626], ["O", 0.6798, 0.2711, 0.8098], ["Ti", 0.7739, 0.2605, 0.7736], ["Ti", 0.6375, 0.8996, 0.7599], ["O", 0.4974, 0.0249, 0.6728], ["O", 0.7888, 0.9603, 0.9097], ["Ti", 0.1787, 0.4996, 0.9293], ["Ti", 0.4163, 0.7491, 0.8788], ["O", 0.6773, 0.8489, 0.962], ["O", 0.1894, 0.0469, 0.7194], ["N", 0.4328, 0.8045, 0.7783], ["N", 0.6609, 0.6366, 0.8133], ["O", 0.1679, 0.2346, 0.7599], ["O", 0.8973, 0.1945, 0.7797], ["O", 0.669, 0.1618, 0.9184], ["O", 0.3557, 0.9998, 0.9142], ["N", 0.3846, 0.3756, 0.7299], ["Ti", 0.8134, 0.811, 0.8022], ["Ti", 0.0292, 0.6508, 0.7707], ["O", 0.5016, 0.1916, 0.8647], ["O", 0.1852, 0.8392, 0.6732], ["O", 0.498, 0.8565, 0.9151], ["O", 0.9835, 0.0048, 0.6717], ["O", 0.2236, 0.5709, 0.7299], ["Ti", 0.5416, 0.5418, 0.7148], ["O", 0.809, 0.1472, 0.6727], ["O", 0.8099, 0.4674, 0.9151], ["O", 0.0042, 0.6321, 0.729]]}, "definitions": "The barrier for holes is the channel's valence edge less the insulator's, and that for electrons is the insulator's conduction edge less the channel's. By our own rule, the glass's valence edge passes over one filled level for every 20 anions, which in oxides usually puts it 0.2 to 0.7 eV under the highest, and with nitrogen can put it further. Its conduction edge passes over up to as many empty levels that are spread over fewer than ten atoms.", "run_times": ["r²SCAN and HSE06 on the channel's crystal (8 atoms): 8 s on 16 vCPUs (Intel Xeon).", "melt, quench and vibrations of the glass with PET-MAD, 6 runs (105 atoms): 2,280 to 2,873 s each on 4 vCPUs (AMD EPYC).", "r²SCAN relaxation of the glass in the DFT code, 6 runs (105 atoms): 161 to 489 s each on 16 vCPUs (AMD EPYC).", "levels of the glass in the DFT code, once with HSE06 and twice with dielectric-dependent PBE0, 6 runs (105 atoms): 326 to 529 s each on 16 vCPUs (AMD EPYC, Intel Xeon).", "melt and quench of the insulator on the channel with PET-MAD, 10 runs (278 atoms): 992 to 1,793 s each on 16 vCPUs (AMD EPYC, Intel Xeon).", "r²SCAN relaxation of the stack in the DFT code, 10 runs (374 atoms): 241 to 903 s each on 16 vCPUs (AMD EPYC, Intel Xeon)."]}